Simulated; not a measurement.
{"formula": "Sr3GaN3", "space_group": "P6_3/m", "property": "point defect", "of": {"defect": "N on Ga's site"}, "method": {"name": "r²SCAN supercell at one k-point, searched from several starting structures in PBEsol, relaxed in VASP, given its energies by single points in our DFT code, corrected for its size, and set against HSE06's band edges", "program": "VASP 6.6.1 for the supercells' structures, with our DFT code for their energies, our DFT code for the band edges and the permittivity, and pydefect 0.10.1 for the correction", "known_error": "This sort of defect wasn't checked systematically, but donors' levels deeper than 0.1 eV were 0.4 eV from measured ones on average, and anion vacancies' 0.6 eV; formation energies were 0.5 eV off for Schottky and Frenkel pairs, nearly all in halides, and a like calculation of neutral oxygen vacancies was 0.8 eV off. All those tests but the oxygen vacancies' had VASP's energies for the supercells, and not our DFT code's. The cells weren't relaxed again in our DFT code, which would usually change the energies only slightly. A capture's relaxation and emission peak are more sensitive to that."}, "notes": ["Charges from +2 to −2 were calculated, in a supercell of 84 atoms whose images lie 10.8 Å apart. There, at one mean-value k-point, away from Γ, VASP relaxed 17 defect structures with PBEsol, and then, with r²SCAN, the best at each charge that the defect held. A relaxation stops, often at its first step in the second functional, once it is predicted to gain under 4 meV more in the first or 8 meV in the second, and that gain is counted. One that runs out of steps may have up to 50 meV left. The size correction (after Kumagai and Oba) uses a static permittivity of 13.7 to 14.3 by axis.", "N₂ is taken as no richer than at 1000 K and 1 bar, and all else is at 0 K."], "caution": "Some of these results are doubtful; see the notes after them.", "values": {"host_band_gap_eV": 1.42, "stable_charges": [2, 0], "transition_levels": [{"charges": "+2/0", "above_valence_band_eV": 1.22, "below_conduction_band_eV": 0.21}], "formation_energy_with_fermi_level_at_valence_band_top_eV": {"+2": 0.62, "+1": 1.95, "0": 3.06, "-1": 4.99}, "formation_energy_with_fermi_level_in_mid_gap_eV": 2.05, "growth_for_these_energies": {"favours_the_defect": "most", "chemical_potentials_from_elements_at_0_K_eV": {"N": -1.03, "Ga": -1.01}, "in_equilibrium_with": ["N₂ gas at 1000 K and 1 bar", "solid Sr₂N from the Materials Project"]}, "opposite_growth": {"chemical_potentials_from_elements_at_0_K_eV": {"N": -1.24, "Ga": -0.7}, "in_equilibrium_with": ["solid Sr₂N from the Materials Project", "solid SrGa₂ from the Materials Project"], "adds_to_formation_energy_eV": 0.52}, "capture_of_a_carrier": {"charge_before": 0, "captures": "hole", "zero_phonon_line_eV": 1.11, "relaxation_energy_eV": 0.42, "mean_phonon_energy_meV": 43, "huang_rhys_factor": 10.0, "classical_barrier_to_nonradiative_capture_eV": 0.28, "emission_peak_if_radiative_eV": 0.69, "emission_width_at_300_K_eV": 0.38}}, "structure": {"cell": {"a": 7.57, "c": 5.408}, "sites": [["Sr", "6h", 0.358, 0.0719, 0.25], ["Ga", "2c", "1/3", "2/3", 0.25], ["N", "6h", 0.0956, 0.693, 0.25]], "relaxed_in": "r²SCAN", "starting_structure": "a measured one from the Crystallography Open Database"}, "ground_state": {"method": "r²SCAN", "program": "our DFT code", "energy_above_hull_meV_per_atom": 0, "magnetic_order": "none"}, "notes_on_the_results": {"notes": ["Aligned by the mean electrostatic potential, HSE06's valence-band top lies 0.47 eV below r²SCAN's, and its conduction-band bottom 0.06 eV above r²SCAN's, whose gap is 0.89 eV with the supercell's settings. Unless it is said below, a deep level stays put while those edges move, so its depth changes by that edge's shift.", "The formation energies and levels are from single points in our DFT code with r²SCAN, at the same k-point, on the structures that VASP relaxed: the perfect cell's and the defect's at charges of +2, +1, 0, −1 and −2. The elements' energies are our DFT code's too, as the chemical potentials are. The structures, the spins, the orbitals that decide which states count and the relaxation that follows a capture are VASP's. So are r²SCAN's own gap and band edges above.", "The level (+2/0) takes more than one electron at once (negative U), and there the charge +1 lies 0.10 eV higher.", "At a charge of +2, it has 3 N at 1.36 Å, where Ga had 3 N at 1.91 Å. At a charge of 0, it has 2 N at 1.33 Å, where Ga had 3 N at 1.91 Å (of which 1 N is now 3.09 Å away), and lies 0.9 Å off the site.", "At a charge of 0 the defect can capture a hole from the valence-band top, which frees 1.11 eV. The atoms then move, by 2.7 amu^½ Å in mass-weighted distance, and give 0.42 eV to phonons, so the emission peaks at 0.69 eV. Of that relaxation, 0.15 eV is the correction for the cell's size, mostly for the ions' polarisation beyond it. The motion and its forces are only those within the cell. By the forces that set off that motion, the phonons' mean energy is 43 meV, and so the Huang–Rhys factor is 10.0. That makes the band 0.32 eV wide at half its height in the cold, and 0.38 eV at 300 K. The two states' parabolas cross 0.28 eV up, which is the classical barrier to capture without light. Any error in HSE06's gap passes into these energies. This capture is at the level (+1/0), 1.11 eV above the valence-band top and 0.31 eV below the conduction-band bottom. That isn't among the levels above, since the state at a charge of +1 misses being stable by 0.10 eV where it comes nearest. In that state, with one unpaired electron and 56% of the atoms' spin on one N, it has 2 N at 1.30 Å, where Ga had 3 N at 1.91 Å (of which 1 N is now 2.84 Å away), and lies 0.6 Å off the site. Stiff modes rule the phonons' mean energy, so the Huang–Rhys factor is a lower bound. In our tests in GaN, this method's emission peaks were 0.15 to 0.9 eV too low.", "With the Fermi level at the valence-band top, the formation energy is 7.23 eV at a charge of −2. By these runs that charge is never stable, and in a larger cell the defect may not keep it.", "At a charge of −1, where it isn't stable, the last carriers may be the band's own, which only so small a cell holds near the defect. Only the nearest neighbours are listed, so longer bonds may be left out.", "The remaining notes are on the crystal's structure and ground state.", "At its size, the gap in r²SCAN is typically 20 to 40% too narrow, by our tests, and can be under half the real one."]}, "run_times": {"this_property": ["Our DFT code, r²SCAN single point, 7 runs: from 5 s (14 atoms, 45 k-points) to 5.7 min (84 atoms, 1 k-point, spin-polarised, charged cell) on 4 vCPUs (Intel Xeon), summing to 14 min.", "Our DFT code, HSE06 single point with band energies (14 atoms, 80 k-points, bands at 1 k-point): 49 s on 16 vCPUs (AMD EPYC).", "Our DFT code, r²SCAN single point with band energies (14 atoms, 96 k-points, bands at 4 k-points): 10 s on 4 vCPUs (AMD EPYC).", "Our DFT code, r²SCAN DFPT Γ-point phonons, permittivity and Born charges with their ground state (14 atoms, 96 k-points, further k-points of its own for the field's response): 2.0 min on 4 vCPUs (AMD EPYC 9R45).", "pydefect, finite-size charge corrections, 20 runs: 2 to 4 s each on 4 vCPUs (AMD EPYC), summing to 47 s.", "Its runs, timed or not, include those on the perfect crystal, and any on an element, but not those behind its hull of competing phases."]}}